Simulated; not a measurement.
{"formula": "BaCaTaN3", "space_group": "Cmcm", "property": "band gap under pressure", "method": {"name": "r²SCAN, from cells of slightly less and more volume with the shape and atoms relaxed, at 0 K", "program": "dft", "known_error": "In our tests of r²SCAN on nine mostly stiff crystals without moments, the gap's dE/d ln V was on average 1.0 eV from the measured one and its dE/dP 7 meV per GPa, though a soft crystal's error per GPa can be many times that."}, "notes": ["The slopes leave out spin–orbit coupling, which can change them.", "The remaining notes are on the crystal's structure and ground state.", "The gap in r²SCAN is typically 20 to 30% too narrow, by our tests."], "caution": "Some of these results are doubtful; see the notes after them.", "values": {"gap_slope_with_pressure_meV_per_GPa": 6.6, "gap_slope_with_log_volume_eV": -0.76, "least_direct_gap_slope_with_log_volume_eV": 0.66, "hydrostatic_bulk_modulus_GPa": 114}, "structure": {"cell": {"a": 6.022, "b": 11.388, "c": 5.809}, "sites": [["Ba", "4c", 0, 0.2468, 0.25], ["Ca", "4c", 0, 0.9299, 0.25], ["Ta", "4c", 0, 0.5544, 0.25], ["N", "4c", 0, 0.7222, 0.25], ["N", "8e", 0.2766, 0, 0]], "relaxed_in": "r²SCAN", "starting_structure": "a calculated one from the Alexandria database"}, "ground_state": {"method": "r²SCAN", "program": "dft", "energy_above_hull_meV_per_atom": 8, "band_gap_eV": 2.36, "band_gap_with_spin_orbit_eV": 2.34, "magnetic_order": "none"}, "notes_on_the_results": {"notes": ["With 2% less and more volume (steps of 0.02 in ln V), and the shape and atoms relaxed, the pressure changes by +2.39 and −2.17 GPa, which is a bulk modulus of 114 GPa. Each 1% of volume changes a by 0.31%, b by 0.47% and c by 0.23%.", "The r²SCAN gap changes by +13 meV when squeezed and by −18 meV when stretched, so dE/d ln V is −0.76 eV and dE/dP is 6.6 meV per GPa.", "The least direct gap changes by −15 meV when squeezed and by +11 meV when stretched, so its dE/d ln V is 0.66 eV and its dE/dP is −5.7 meV per GPa.", "A small strain leads to a lower energy, so the structure may be unstable, and these results are for it with its symmetry kept.", "A slope of under 1 eV in the volume is within the method's error, so even its sign is unsure."]}, "run_times": {"this_property": ["r²SCAN relaxation in a fixed cell, 6 runs (12 atoms, 200 k-points): from 7 s (1 step) to 18 s (6 steps) on 16 vCPUs (AMD EPYC), summing to 78 s.", "r²SCAN single point with band energies, 3 runs (12 atoms, 48 k-points, bands at 37 k-points): 13 to 14 s each on 4 vCPUs (AMD EPYC), summing to 41 s.", "Together these used 24 vCPU-minutes."]}}